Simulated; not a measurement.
{"series": "Core levels after adsorption of oxidants on bare GaAs(110)", "what_changes": "the oxidant", "about": "These values are gathered from the members' own records, and the series may have further members that aren't given here. A pair of members is compared in the methods that have both. The methods disagree on it if two put it in opposite orders, each by more than any stated margin, and it's otherwise too close to tell if one is within that margin. Signs are counted likewise. A percentage is null where the mean size is within the margin. Agreement between methods doesn't show that they're right.", "quantities": [{"quantity": "O 1s binding energy from the clean face's vacuum level, in eV", "methods_and_checks": ["Plane-wave PAW DFT in VASP 6.6.1, as the difference of total energies with and without a core hole, corrected on a surface for the hole's periodic images. Each functional takes the same structure, which r²SCAN+rVV10 in our DFT code relaxed, mostly from a learned potential's proposal. Each element's binding energies are tied to one measured line, so the functionals' agreement on their size shows little, and it's their changes between members that test them. The runs have a frozen core, and on our test molecules r²SCAN's 2p shifts of Al, Si, P and S were on average 6 to 7% larger than all-electron PySCF's, by up to 0.6 eV, and some metals' were off by as large a share or more. A small shift whose initial- and final-state parts nearly cancel can be off by a larger one. A member with unlike atoms of an element gives the sort that its note names. Unless the quantity names an element, that atom can be of another element from one member to the next, as the one that binds comes first. Outside metals each face has its own zero, its vacuum level, so a change of binding energy between faces includes that of their potentials, and spectra wouldn't show it as it stands. Members can differ in their site and coverage, and their own records have the known errors."], "members": [{"member": "H2O", "note": "1s of O in H2O, bonded to 2 H, and to Ga of the surface; its sort is unchecked against measurements", "r²SCAN": 538.59, "HSE06": 538.57, "PBEsol": 538.41}, {"member": "H2O2", "note": "1s of O in H2O2, bonded to H and O, and to Ga of the surface; its own record has a doubt; its sort is unchecked against measurements. Its energy was slow to settle, probably as electrons drifted into a level that the hole pulls down, so every functional's value may include some or all of that transfer.", "r²SCAN": 538.82, "HSE06": 539.06, "PBEsol": 538.67}, {"member": "O2", "note": "1s of O in O2, bonded to O, and to 2 Ga of the surface; its own record has a doubt; its sort is unchecked against measurements. Its energy was slow to settle, probably as electrons drifted into a level that the hole pulls down, so every functional's value may include some or all of that transfer.", "r²SCAN": 536.6, "HSE06": 536.67, "PBEsol": 536.66}, {"member": "O3", "note": "1s of O in O3, bonded to O, and to 2 Ga of the surface; its own record has a doubt; its sort is unchecked against measurements. Its energy was slow to settle, probably as electrons drifted into a level that the hole pulls down, so every functional's value may include some or all of that transfer.", "r²SCAN": 536.65, "HSE06": 536.83, "PBEsol": 536.65}], "agreement": {"margin": 0.1, "all methods": {"on_each_member's_sign": {"agree": 4, "disagree": 0}, "on_each_pair's_order": {"agree": 5, "disagree": 0, "too_close_to_tell": 1}}, "HSE06 against r²SCAN": {"on_each_member's_sign": {"agree": 4, "disagree": 0}, "on_each_pair's_order": {"agree": 5, "disagree": 0, "too_close_to_tell": 1}, "mean_difference": 0.117, "mean_absolute_difference_as_percent_of_the_mean_size": 0.0, "mean_absolute_difference_in_changes_between_members_as_percent_of_their_mean_size": 10.3}, "PBEsol against r²SCAN": {"on_each_member's_sign": {"agree": 4, "disagree": 0}, "on_each_pair's_order": {"agree": 5, "disagree": 0, "too_close_to_tell": 1}, "mean_difference": -0.0675, "mean_absolute_difference_as_percent_of_the_mean_size": 0.0, "mean_absolute_difference_in_changes_between_members_as_percent_of_their_mean_size": 10.1}}}, {"quantity": "shift of the named atom's line from the free molecule's, in eV", "methods_and_checks": ["Plane-wave PAW DFT in VASP 6.6.1, as the difference of total energies with and without a core hole, corrected on a surface for the hole's periodic images. Each functional takes the same structure, which r²SCAN+rVV10 in our DFT code relaxed, mostly from a learned potential's proposal. Each element's binding energies are tied to one measured line, so the functionals' agreement on their size shows little, and it's their changes between members that test them. The runs have a frozen core, and on our test molecules r²SCAN's 2p shifts of Al, Si, P and S were on average 6 to 7% larger than all-electron PySCF's, by up to 0.6 eV, and some metals' were off by as large a share or more. A small shift whose initial- and final-state parts nearly cancel can be off by a larger one. A member with unlike atoms of an element gives the sort that its note names. Unless the quantity names an element, that atom can be of another element from one member to the next, as the one that binds comes first. Outside metals each face has its own zero, its vacuum level, so a change of binding energy between faces includes that of their potentials, and spectra wouldn't show it as it stands. Members can differ in their site and coverage, and their own records have the known errors."], "members": [{"member": "H2O", "note": "1s of O in H2O, bonded to 2 H, and to Ga of the surface; counted from free H2O's O bonded to 2 H; its sort is unchecked against measurements", "r²SCAN": -1.31, "HSE06": -1.33, "PBEsol": -1.49}, {"member": "H2O2", "note": "1s of O in H2O2, bonded to H and O, and to Ga of the surface; counted from free H2O2's O bonded to H and O; its own record has a doubt; its sort is unchecked against measurements. Its energy was slow to settle, probably as electrons drifted into a level that the hole pulls down, so every functional's value may include some or all of that transfer.", "r²SCAN": -2.06, "HSE06": -1.83, "PBEsol": -2.3}, {"member": "O3", "note": "1s of O in O3, bonded to O, and to 2 Ga of the surface; counted from free O3's O bonded to O; its own record has a doubt; its sort is unchecked against measurements. Its energy was slow to settle, probably as electrons drifted into a level that the hole pulls down, so every functional's value may include some or all of that transfer.", "r²SCAN": -5.1, "HSE06": -4.93, "PBEsol": -5.13}], "agreement": {"margin": 0.1, "all methods": {"on_each_member's_sign": {"agree": 3, "disagree": 0}, "on_each_pair's_order": {"agree": 3, "disagree": 0}}, "HSE06 against r²SCAN": {"on_each_member's_sign": {"agree": 3, "disagree": 0}, "on_each_pair's_order": {"agree": 3, "disagree": 0}, "mean_difference": 0.127, "mean_absolute_difference_as_percent_of_the_mean_size": 5.0, "mean_absolute_difference_in_changes_between_members_as_percent_of_their_mean_size": 6.6}, "PBEsol against r²SCAN": {"on_each_member's_sign": {"agree": 3, "disagree": 0}, "on_each_pair's_order": {"agree": 3, "disagree": 0}, "mean_difference": -0.15, "mean_absolute_difference_as_percent_of_the_mean_size": 5.3, "mean_absolute_difference_in_changes_between_members_as_percent_of_their_mean_size": 5.5}}}, {"quantity": "shift from the substrate's own line, of a surface atom that the species has changed, in eV", "methods_and_checks": ["Plane-wave PAW DFT in VASP 6.6.1, as the difference of total energies with and without a core hole, corrected on a surface for the hole's periodic images. Each functional takes the same structure, which r²SCAN+rVV10 in our DFT code relaxed, mostly from a learned potential's proposal. Each element's binding energies are tied to one measured line, so the functionals' agreement on their size shows little, and it's their changes between members that test them. The runs have a frozen core, and on our test molecules r²SCAN's 2p shifts of Al, Si, P and S were on average 6 to 7% larger than all-electron PySCF's, by up to 0.6 eV, and some metals' were off by as large a share or more. A small shift whose initial- and final-state parts nearly cancel can be off by a larger one. A member with unlike atoms of an element gives the sort that its note names. Unless the quantity names an element, that atom can be of another element from one member to the next, as the one that binds comes first. Outside metals each face has its own zero, its vacuum level, so a change of binding energy between faces includes that of their potentials, and spectra wouldn't show it as it stands. Members can differ in their site and coverage, and their own records have the known errors."], "members": [{"member": "H2O", "note": "2p3/2 of surface Ga bonded to 3 As, and to O of the species; its sort is unchecked against measurements", "r²SCAN": 0.21, "HSE06": 0.22, "PBEsol": 0.19}, {"member": "H2O2", "note": "2p3/2 of surface Ga bonded to 3 As, and to O of the species; its sort is unchecked against measurements", "r²SCAN": 0.21, "HSE06": 0.22, "PBEsol": 0.19}, {"member": "O2", "note": "2p3/2 of surface Ga bonded to 3 As, and to O of the species; its sort is unchecked against measurements", "r²SCAN": 0.26, "HSE06": 0.28, "PBEsol": 0.25}, {"member": "O3", "note": "2p3/2 of surface Ga bonded to 3 As, and to O of the species; its sort is unchecked against measurements", "r²SCAN": 0.27, "HSE06": 0.3, "PBEsol": 0.26}], "agreement": {"margin": 0.1, "all methods": {"on_each_member's_sign": {"agree": 4, "disagree": 0}, "on_each_pair's_order": {"agree": 0, "disagree": 0, "too_close_to_tell": 6}}, "HSE06 against r²SCAN": {"on_each_member's_sign": {"agree": 4, "disagree": 0}, "on_each_pair's_order": {"agree": 0, "disagree": 0, "too_close_to_tell": 6}, "mean_difference": 0.0175, "mean_absolute_difference_as_percent_of_the_mean_size": 7.4, "mean_absolute_difference_in_changes_between_members_as_percent_of_their_mean_size": null}, "PBEsol against r²SCAN": {"on_each_member's_sign": {"agree": 4, "disagree": 0}, "on_each_pair's_order": {"agree": 0, "disagree": 0, "too_close_to_tell": 6}, "mean_difference": -0.015, "mean_absolute_difference_as_percent_of_the_mean_size": 6.3, "mean_absolute_difference_in_changes_between_members_as_percent_of_their_mean_size": null}}}]}